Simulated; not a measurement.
{"formula": "C16H17NO2", "space_group": "P-1", "property": "band gap", "method": {"name": "HSE06, without phonons or spin–orbit coupling, but for the values that name the coupling", "program": "dft", "known_error": ""}, "notes": ["Coordinates of k are in the reciprocal axes of the conventional cell."], "structure": {"cell": {"a": 7.748, "b": 9.287, "c": 9.909, "alpha": 107.06, "beta": 102.87, "gamma": 107.68}, "sites": [["C", "2i", 0.0284, 0.022, 0.1922], ["C", "2i", 0.1483, 0.4819, 0.6813], ["C", "2i", 0.158, 0.5596, 0.8398], ["C", "2i", 0.1683, 0.05, 0.7925], ["C", "2i", 0.1743, 0.9313, 0.6514], ["C", "2i", 0.1983, 0.2153, 0.7762], ["C", "2i", 0.2453, 0.3489, 0.9224], ["C", "2i", 0.2707, 0.5806, 0.1026], ["C", "2i", 0.2712, 0.7309, 0.1843], ["C", "2i", 0.3159, 0.3413, 0.0594], ["C", "2i", 0.3297, 0.072, 0.9283], ["C", "2i", 0.3322, 0.486, 0.1749], ["C", "2i", 0.3344, 0.7839, 0.3402], ["C", "2i", 0.3681, 0.2078, 0.0737], ["C", "2i", 0.3909, 0.5398, 0.331], ["C", "2i", 0.3928, 0.6901, 0.4137], ["H", "2i", 0.0419, 0.9413, 0.0935], ["H", "2i", 0.0091, 0.3789, 0.6175], ["H", "2i", 0.0501, 0.1398, 0.1826], ["H", "2i", 0.0629, 0.9145, 0.5515], ["H", "2i", 0.0675, 0.2007, 0.6942], ["H", "2i", 0.1448, 0.0433, 0.2912], ["H", "2i", 0.1581, 0.5742, 0.6335], ["H", "2i", 0.1488, 0.8122, 0.6592], ["H", "2i", 0.2245, 0.8043, 0.1302], ["H", "2i", 0.263, 0.4394, 0.6728], ["H", "2i", 0.3149, 0.9765, 0.6387], ["H", "2i", 0.3147, 0.2463, 0.7301], ["H", "2i", 0.3006, 0.9573, 0.9454], ["H", "2i", 0.3368, 0.9013, 0.4054], ["H", "2i", 0.4334, 0.4633, 0.3838], ["H", "2i", 0.4654, 0.0998, 0.9049], ["H", "2i", 0.4389, 0.7346, 0.5355], ["O", "2i", 0.118, 0.6779, 0.8805], ["O", "2i", 0.447, 0.2084, 0.1963], ["N", "2i", 0.2188, 0.4953, 0.9459]], "relaxed_in": "r²SCAN+rVV10", "starting_structure": "a measured one from the Crystallography Open Database"}, "values": {"band_gap_eV": 3.83, "gap_type": "indirect", "valence_top_at": "zone-boundary point k = (0, 0.5, 0)", "conduction_bottom_at": "zone-boundary point k = (−0.5, 0.5, 0.5)", "least_direct_gap_eV": 3.89, "least_direct_gap_at": "zone-boundary point k = (0, 0.5, 0)", "band_gap_with_spin_orbit_eV": 3.83}, "ground_state": {"method": "r²SCAN+rVV10", "program": "dft", "energy_above_hull_meV_per_atom": 139, "band_gap_eV": 3.07, "magnetic_order": "none"}, "notes_on_the_results": {"notes": ["Spin–orbit coupling doesn't change the gap in r²SCAN on this structure, and so is taken not to change HSE06's.", "The remaining notes are on the crystal's structure and ground state.", "Its volume ends 7% smaller than in the measured structure from which it began. The calculation leaves out thermal and zero-point expansion."]}, "run_times": {"this_property": ["HSE06 single point with band energies (72 atoms, 12 k-points, bands at 6 k-points): 51 s on 32 vCPUs (Intel Xeon).", "r²SCAN single point, 2 runs (72 atoms): 10 s (18 k-points) and 25 s (80 k-points) on 16 vCPUs.", "r²SCAN single point with band energies, 3 runs (72 atoms, 18 k-points): from 9 s (bands at 15 k-points) to 38 s (bands at 77 k-points) on 16 vCPUs, summing to 61 s.", "r²SCAN+SOC single point with band energies (72 atoms, 18 k-points, with a search for the band edges over many further k-points): 19 s on 16 vCPUs (AMD EPYC).", "Together these used 58 vCPU-minutes.", "Of these, the runs added for a study of the band edges with spin–orbit coupling (methods run: r²SCAN, r²SCAN+SOC) used 31 vCPU-minutes.", "A calculation may also rest on runs that weren't added for it."]}}